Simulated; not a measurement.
{"formula": "YSc2In", "space_group": "I-4m2", "property": "optical response and colour of a metal", "method": {"name": "r²SCAN", "program": "dft", "known_error": "In our tests on 21 metals, its reflectance near 633 nm missed the measured one by 4 percentage points in the median, but by 19 to 28 in copper, TiN and AuAl₂, and in an earlier test by 38 in VN."}, "notes": ["The spectrum is that of independent particles, without local fields or spin–orbit coupling. The free electrons' damping isn't calculated, but taken as 0.1 eV. The transitions between bands are smeared by 0.1 eV, and their lifetimes, which would smooth peaks and dips, are left out.", "A reflectance is a flat surface's at normal incidence, and the colour is that of its mirror reflection in daylight. They and ε are means over polarisations. The film is free-standing and has that mean ε, and the sunlight is AM1.5G. The sphere is far smaller than the wavelength, and a value for a range is a mean over photon energy.", "These are the figures of the magnetic order that is given, and can change much with that order. The plasma energy and colour can be far off if the moments are false.", "The lowest plasmon is taken as the first energy at which ε₁ rises through zero with an ε₂ under 2, or under 5 if that zero is sharp. The strongest peak of energy loss can lie far higher. Over 8 eV ε₁ often grazes zero, so the plasmon can be many eV wide, and another zero could have counted. Its energy hasn't been tested against measurement.", "The remaining notes are on the crystal's structure and ground state.", "r²SCAN can give a metal moments that are too large, or that the real one lacks, and can choose the wrong order."], "values": {"unscreened_plasma_energy_of_free_electrons_eV": 2.13, "least_unscreened_plasma_energy_over_polarisations_eV": 1.96, "polarisation_of_plasmon_and_onset": "along c", "lowest_plasmon_eV": 12.77, "interband_onset_eV": null, "reflectance_percent": {"450 nm": 47, "550 nm": 53, "633 nm": 57, "650 nm": 57}, "permittivity_at_633_nm": {"ε1": -3.5, "ε2": 19}, "interband_ε2": {"0.5 eV": 61, "0.75 eV": 41, "1 eV": 30, "1.25 eV": 26, "1.5 eV": 24, "2 eV": 18, "3 eV": 9.7, "5 eV": 8.0}, "plasmonic_quality_−ε1/ε2_at_633_nm": 0.18, "colour_CIELAB": {"L*": 78, "a*": -1, "b*": 6, "C*": 6}, "sunlight_absorbed_by_an_opaque_piece_percent": 45, "daylight_through_a_10_nm_film_percent": 29, "width_of_hyperbolic_range_eV": 0.0, "absorption_of_a_small_sphere_in_water_um2_per_um3": {"400 to 700 nm": 21, "700 to 1350 nm": 5.6}, "mean_interband_ε2_from_800_to_2500_nm": 34}, "structure": {"cell": {"a": 4.624, "c": 9.42}, "sites": [["Y", "2a", 0, 0, 0], ["Sc", "2b", 0, 0, 0.5], ["Sc", "2c", 0, 0.5, 0.25], ["In", "2d", 0, 0.5, 0.75]], "relaxed_in": "r²SCAN", "starting_structure": "a calculated one from the Alexandria database"}, "ground_state": {"method": "r²SCAN", "program": "dft", "energy_above_hull_meV_per_atom": 79, "magnetic_order": "ferromagnetic"}, "notes_on_the_results": {"notes": ["The free electrons' plasma energy is 2.13 eV (2.0 across c and 2.4 along c). The plasmon is given for light polarised along c, where the crystal conducts best. That polarisation's ε₁ first rises through zero at 1.02 eV, but with an ε₂ of 28 that is too damped to count as a plasmon. The lowest zero that is sharp, or has little loss, is the plasmon at 12.77 eV.", "For light polarised along c, the ε₂ of the transitions between bands is already over 1 at 0.3 eV, the lowest energy that is looked at, so no onset is given. A clear window, in which it stays under 1 just above the plasmon, is looked for only where the plasmon lies under 5 eV.", "At 633 nm, depending on the polarisation, it reflects 54% across c and 62% along c, a contrast of 8 points.", "The absorption of a small sphere of it in water has no strong, clear peak between 0.5 and 5 eV, but rises to 59 μm² per μm³ by 5 eV. The sphere's plasmon needs ε₁ near −3.5 and a small ε₂.", "From 0.3 eV, the lowest energy that is looked at, to 1.01 eV, ε₁ is negative for one polarisation and positive for another, and that is the widest of several such stretches. But to count as hyperbolic it has to be larger in size than ε₂ in both, and no such range is 0.05 eV wide. Within that stretch it comes nearest at 0.61 eV, where ε is 9.8 + 49i across c and −12 + 62i along c."]}, "run_times": {"this_property": ["r²SCAN single point with independent-particle optics (4 atoms, 2,304 k-points, 1,152-point k-mesh for the optics, 69 bands, k·p interpolation between the k-points, spin-polarised): 3.5 min on 4 vCPUs (Intel Xeon)."]}}